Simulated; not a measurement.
{"series": "Exchange of NMe2 in SiH(NMe2)3 with a co-reactant, in the gas", "what_changes": "the co-reactant", "about": "These values are gathered from the members' own records, and the series may have further members that aren't given here. A pair of members is compared in the methods that have both. The methods disagree on it if two put it in opposite orders, each by more than any stated margin, and it's otherwise too close to tell if one is within that margin. Signs are counted likewise. A percentage is null where the mean size is within the margin. Agreement between methods doesn't show that they're right.", "quantities": [{"quantity": "the reaction's enthalpy at 298 K, in kJ/mol", "methods_and_checks": ["Single points, in Gaussian bases, on PBE0-D3(BJ) structures, with shared vibrational and spin–orbit terms. CCSD(T) is in a triple-zeta basis, with MP2's correction to quadruple zeta. A member may never have been made. The check that follows covers only the members that are marked as within it. On 30 measured exchange enthalpies (nearly all the mean, per ligand, of replacing all of a centre's halides, methyls or hydrides with HF or water), ωB97M-V is off by a mean of 5 kJ/mol (11%), and passes the marks that were set beforehand."], "members": [{"member": "HF, which leaves F on the centre and gives H–NMe2", "ωB97M-V": -88.8, "PBE0-D3(BJ)": -84.0, "r²SCAN-D4": -94.1, "ωB97M(2)": -88.3, "CCSD(T)": -88.1}, {"member": "NH3, which leaves NH2 on the centre and gives H–NMe2", "ωB97M-V": 5.6, "PBE0-D3(BJ)": 4.8, "r²SCAN-D4": 4.2, "ωB97M(2)": 5.4, "CCSD(T)": 5.8}, {"member": "H2O, which leaves OH on the centre and gives H–NMe2", "ωB97M-V": -40.3, "PBE0-D3(BJ)": -38.0, "r²SCAN-D4": -44.6, "ωB97M(2)": -40.4, "CCSD(T)": -40.1}], "agreement": {"margin": 4.0, "all methods": {"on_each_member's_sign": {"agree": 3, "disagree": 0}, "on_each_pair's_order": {"agree": 3, "disagree": 0}}, "PBE0-D3(BJ) against ωB97M-V": {"on_each_member's_sign": {"agree": 3, "disagree": 0}, "on_each_pair's_order": {"agree": 3, "disagree": 0}, "mean_difference": 2.1, "mean_absolute_difference_as_percent_of_the_mean_size": 5.9, "mean_absolute_difference_in_changes_between_members_as_percent_of_their_mean_size": 5.9}, "r²SCAN-D4 against ωB97M-V": {"on_each_member's_sign": {"agree": 3, "disagree": 0}, "on_each_pair's_order": {"agree": 3, "disagree": 0}, "mean_difference": -3.67, "mean_absolute_difference_as_percent_of_the_mean_size": 8.2, "mean_absolute_difference_in_changes_between_members_as_percent_of_their_mean_size": 4.1}, "ωB97M(2) against ωB97M-V": {"on_each_member's_sign": {"agree": 3, "disagree": 0}, "on_each_pair's_order": {"agree": 3, "disagree": 0}, "mean_difference": 0.0667, "mean_absolute_difference_as_percent_of_the_mean_size": 0.6, "mean_absolute_difference_in_changes_between_members_as_percent_of_their_mean_size": 0.7}, "CCSD(T) against ωB97M-V": {"on_each_member's_sign": {"agree": 3, "disagree": 0}, "on_each_pair's_order": {"agree": 3, "disagree": 0}, "mean_difference": 0.367, "mean_absolute_difference_as_percent_of_the_mean_size": 0.8, "mean_absolute_difference_in_changes_between_members_as_percent_of_their_mean_size": 0.5}}}, {"quantity": "the saddle point's enthalpy over the separate reactants at 298 K, in kJ/mol", "methods_and_checks": ["Single points, in Gaussian bases, on PBE0-D3(BJ) structures, with shared vibrational and spin–orbit terms. CCSD(T) is in a triple-zeta basis, with MP2's correction to quadruple zeta. A member may never have been made. The check that follows covers only the members that are marked as within it. A check on 9 measured activation energies (of β-hydride elimination from alkyls of B, Al and Ga, and of the decay of SiH4, Si2H6 and GeH4) missed its marks, as only 5 gave a saddle in PBE0. With ωB97M-V added for such saddles, 9 of the same cases give one, and ωB97M-V is off by a mean of 10 kJ/mol (6.3%), and most on Si2H6, whose saddle lies under its products. Its changes between like molecules are 83% off, and too few are clear for a verdict. Any complex of the two reactants isn't calculated here. Where a Lewis acid meets a base such as NH3 or H2O, the barrier from their complex can be higher by 100 kJ/mol or more."], "members": [{"member": "HF, which leaves F on the centre and gives H–NMe2", "ωB97M-V": 2.8, "PBE0-D3(BJ)": 2.0, "r²SCAN-D4": -6.4, "ωB97M(2)": 4.0, "CCSD(T)": 9.6}, {"member": "NH3, which leaves NH2 on the centre and gives H–NMe2", "ωB97M-V": 109.5, "PBE0-D3(BJ)": 95.5, "r²SCAN-D4": 94.4, "ωB97M(2)": 110.4, "CCSD(T)": 109.7}, {"member": "H2O, which leaves OH on the centre and gives H–NMe2", "ωB97M-V": 66.8, "PBE0-D3(BJ)": 60.4, "r²SCAN-D4": 54.6, "ωB97M(2)": 68.5, "CCSD(T)": 69.8}], "agreement": {"margin": 4.0, "all methods": {"on_each_member's_sign": {"agree": 2, "disagree": 1}, "on_each_pair's_order": {"agree": 3, "disagree": 0}}, "PBE0-D3(BJ) against ωB97M-V": {"on_each_member's_sign": {"agree": 2, "disagree": 0, "too_close_to_tell": 1}, "on_each_pair's_order": {"agree": 3, "disagree": 0}, "mean_difference": -7.07, "mean_absolute_difference_as_percent_of_the_mean_size": 11.8, "mean_absolute_difference_in_changes_between_members_as_percent_of_their_mean_size": 12.4}, "r²SCAN-D4 against ωB97M-V": {"on_each_member's_sign": {"agree": 2, "disagree": 0, "too_close_to_tell": 1}, "on_each_pair's_order": {"agree": 3, "disagree": 0}, "mean_difference": -12.2, "mean_absolute_difference_as_percent_of_the_mean_size": 20.4, "mean_absolute_difference_in_changes_between_members_as_percent_of_their_mean_size": 5.5}, "ωB97M(2) against ωB97M-V": {"on_each_member's_sign": {"agree": 2, "disagree": 0, "too_close_to_tell": 1}, "on_each_pair's_order": {"agree": 3, "disagree": 0}, "mean_difference": 1.27, "mean_absolute_difference_as_percent_of_the_mean_size": 2.1, "mean_absolute_difference_in_changes_between_members_as_percent_of_their_mean_size": 0.7}, "CCSD(T) against ωB97M-V": {"on_each_member's_sign": {"agree": 2, "disagree": 0, "too_close_to_tell": 1}, "on_each_pair's_order": {"agree": 3, "disagree": 0}, "mean_difference": 3.33, "mean_absolute_difference_as_percent_of_the_mean_size": 5.6, "mean_absolute_difference_in_changes_between_members_as_percent_of_their_mean_size": 6.2}}}]}